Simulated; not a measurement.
{"material": "amorphous SiO₂/largely crystalline HfO₂ with an oxide layer of 75% V and 25% Ti", "family": "dipole layers between amorphous silica and largely crystalline hafnia", "design": {"dopant": "V", "codopant": "Ti", "share": 25}, "added_cations_1e14_per_cm2": {"Ti": 1.81, "V": 5.44}, "method": "Learned potentials made this structure. NEP89 quenched the two films, and PET-MAD relaxed them, and then, with every mass set to 25 u, melted the middle of the stack at 5000 K, held it at 3200 K for 4.5 ps, cooled it to 1400 K in 9 ps and then to 100 K, and relaxed it. r²SCAN at 500 eV (PAW, Γ point, dipole correction) then relaxed it for up to 12 steps, towards 0.12 eV/Å. Atoms tagged 0 stayed where the potentials put them, and those tagged 2 moved as one body. The undoped stacks' and crystalline oxides' values were calculated beforehand in the DFT code, with the same PAW files. A threshold shift is the vacuum step of a blank, which is the same stack with a layer of HfO₂, less this stack's.", "check_against_measurements": "This method missed its check: for six elements, differences between mean shifts were 0.32 V off, where 0.25 was allowed and predicting no change gives 0.44. That supports a large change's direction, and not its size. The other quantities are unchecked. Measured with Ti alone, in other stacks: about +0.25 V for 1 nm of its oxide (Maeng et al., Applied Physics Letters 96, 082905, 2010). No measured shift was compared for V.", "limits": "There is no silicon channel, gate metal or fixed charge, and the layer was put at the interface by hand. The potentials have no explicit long-range electrostatics. PET-MAD's energies favour large dipoles more than r²SCAN's do, so it probably exaggerates differences between layers. The slab's free faces can set its gap. The melt's height is fixed by an assumed volume for each oxide, which the added thickness mostly repeats.", "note": "This is one small glass. Its step scatters from glass to glass by 0.6 to 1.2 V, depending on the layer, so only the mean of many is a prediction. A state's shares are as the DFT code divides it among the atoms, and another division would give other shares.", "zero_of_the_shifts": "The blank only adds HfO₂ to HfO₂, which should shift nothing, yet its vacuum step lies 0.26 ± 0.05 V from that of the stack with no layer, for an unknown cause. So the zero of these shifts is unsure by about that much, and those from the blank were mostly more negative than the measured ones. This layer's mean shift is negative from the blank and positive from the stack with no layer, so the calculation doesn't show which way it moves a threshold.", "threshold_shift_of_all_cells_V": {"mean": -0.222, "standard_error": 0.061, "cells": 125, "mean_from_the_stack_with_no_layer": 0.061}, "r2SCAN": {"vacuum_step_hafnia_less_silica_eV": -0.679, "slab_gap_eV": 1.968, "highest_filled_state_shares": {"O": 0.95, "Si": 0.0, "Hf": 0.05, "Ti": 0.0, "V": 0.0}, "lowest_empty_state_shares": {"O": 0.25, "Si": 0.01, "Hf": 0.01, "Ti": 0.01, "V": 0.72}, "threshold_shift_V": -1.151, "largest_force_left_eV_per_angstrom": 0.113, "dopants": {"Ti": {"effective_coordination_number": 4.04, "oxygen_bond_angstrom": 1.86, "share_of_its_oxygens_on_Si": 0.33, "share_of_its_oxygens_on_Hf": 0.56}, "V": {"effective_coordination_number": 3.93, "oxygen_bond_angstrom": 1.727, "share_of_its_oxygens_on_Si": 0.23, "share_of_its_oxygens_on_Hf": 0.55}}, "Si_O_Si_bridges": 42, "oxygens_on_one_Si": 12, "O_O_bonds": 0}, "structure_from_the_learned_potentials": {"cell_angstrom": [10.5, 10.5, 30.0], "elements": "O O Si O O Si O O O O Si Si O Si O O Si Si Si O Si O O O Si Si O O O O Si Si O O O O Si O O O O O Si O Si Si O Si O O O O Si O O O O O O O O Si O Si Si Si O O Si O O O O O Hf O O O O O O Hf Hf Hf Hf O Hf Hf O O O O O O O Hf O Hf O O O O O O Hf O Hf Hf O O Hf O Hf O O O O O Hf Hf Hf O O Hf O O O Hf O O O Hf Hf O O Hf O O O O Hf Hf O O O O O O O Ti V O V V Ti O V O V O O O O O O O V O O O O", "tags": "100111001101111001110010100101000110100000010100001100010110011111110101211221212111122111112222212112211222112221221111111122221112212212112222111111111111111111111111111", "positions_angstrom": [[1.215, 7.718, 15.673], [4.109, 6.675, 7.552], [1.584, 4.051, 8.076], [8.882, 9.857, 12.573], [5.798, 6.617, 11.444], [2.932, 3.714, 10.651], [2.352, 7.379, 5.799], [8.678, 5.124, 7.693], [6.527, 4.211, 11.168], [8.959, 3.313, 9.802], [1.629, 8.667, 6.52], [9.764, 6.05, 12.585], [0.92, 9.252, 12.702], [1.503, 9.115, 9.656], [6.13, 10.426, 12.459], [1.655, 8.47, 8.146], [7.398, 9.168, 8.608], [2.395, 8.634, 12.365], [8.13, 9.376, 13.97], [3.509, 2.233, 10.276], [3.836, 0.393, 6.377], [2.869, 3.189, 7.608], [2.606, 7.309, 13.305], [0.127, 3.354, 7.911], [1.7, 6.658, 14.466], [7.943, 5.652, 6.329], [7.91, 9.407, 5.508], [10.478, 9.348, 10.247], [6.96, 10.434, 7.688], [2.311, 8.22, 10.769], [5.672, 6.67, 7.972], [6.789, 10.482, 6.068], [5.194, 10.15, 5.827], [2.166, 0.095, 9.687], [3.523, 9.681, 12.734], [5.534, 3.272, 6.734], [10.078, 9.026, 11.815], [0.074, 8.82, 6.032], [6.182, 8.06, 8.668], [6.534, 6.389, 6.641], [7.602, 4.289, 5.456], [2.514, 9.981, 6.125], [3.943, 3.288, 6.378], [4.795, 10.419, 10.259], [9.007, 8.393, 6.234], [6.298, 0.114, 10.873], [3.984, 0.674, 7.983], [2.973, 6.073, 6.546], [8.116, 2.613, 7.359], [3.692, 1.853, 5.623], [0.196, 2.242, 11.76], [1.729, 4.163, 9.686], [9.042, 3.619, 8.207], [3.614, 4.779, 5.724], [7.008, 1.477, 5.423], [4.033, 4.856, 10.599], [8.846, 6.849, 5.682], [0.327, 6.1, 13.802], [10.054, 4.758, 11.668], [8.65, 8.45, 7.833], [5.913, 5.393, 8.94], [3.623, 0.766, 9.542], [6.678, 1.667, 10.596], [9.458, 3.283, 11.344], [6.685, 2.747, 11.812], [5.565, 5.303, 10.525], [9.735, 7.43, 11.756], [8.098, 7.073, 16.177], [7.038, 2.917, 6.193], [7.435, 9.688, 10.138], [1.665, 5.462, 7.297], [5.489, 2.465, 12.858], [0.509, 5.946, 24.57], [10.454, 2.724, 17.029], [2.656, 4.306, 20.374], [8.149, 7.688, 22.562], [5.429, 0.692, 22.757], [2.451, 5.602, 15.44], [8.194, 2.436, 24.516], [5.818, 7.793, 19.238], [0.504, 2.446, 24.576], [5.324, 2.51, 19.17], [2.663, 7.638, 20.336], [10.325, 5.991, 19.363], [1.947, 6.208, 17.286], [0.502, 9.449, 24.577], [6.901, 4.187, 24.143], [5.314, 5.778, 19.141], [4.156, 9.347, 20.873], [1.254, 0.638, 18.883], [6.018, 5.775, 17.171], [6.783, 2.23, 20.521], [8.149, 4.185, 22.558], [8.194, 9.432, 24.522], [5.428, 4.192, 22.753], [1.651, 7.698, 24.148], [0.179, 0.694, 22.76], [2.696, 0.748, 20.389], [2.899, 7.703, 22.561], [1.552, 2.586, 20.36], [9.916, 9.054, 17.241], [8.149, 0.684, 22.564], [5.428, 7.695, 22.755], [8.905, 7.652, 19.326], [4.531, 0.748, 13.381], [0.177, 7.697, 22.761], [4.313, 2.443, 23.042], [6.9, 7.688, 24.146], [4.042, 4.044, 18.887], [4.84, 0.564, 15.321], [1.649, 0.697, 24.151], [8.198, 5.932, 24.517], [9.564, 2.441, 23.045], [4.031, 2.474, 20.902], [5.752, 2.44, 24.57], [2.945, 9.448, 24.521], [9.228, 0.72, 18.899], [5.9, 9.701, 17.466], [7.958, 4.161, 20.478], [0.06, 9.495, 19.27], [10.475, 2.372, 19.044], [1.408, 4.723, 18.563], [3.443, 6.547, 18.528], [8.048, 0.662, 20.525], [2.9, 4.195, 22.557], [2.95, 5.947, 24.512], [2.947, 2.45, 24.519], [9.566, 5.941, 23.044], [0.499, 3.382, 14.336], [8.275, 4.337, 15.91], [4.08, 5.935, 20.892], [9.562, 9.444, 23.048], [6.898, 0.687, 24.148], [9.407, 9.58, 20.947], [5.756, 5.941, 24.567], [4.317, 5.944, 23.039], [9.308, 5.721, 21.024], [0.178, 4.192, 22.759], [1.467, 5.994, 20.732], [4.357, 0.703, 19.107], [1.654, 4.194, 24.146], [4.312, 9.444, 23.046], [5.751, 9.44, 24.574], [2.9, 0.701, 22.564], [8.276, 5.829, 13.158], [6.813, 9.617, 20.341], [9.379, 8.571, 14.675], [7.0, 8.274, 13.585], [9.338, 2.434, 20.888], [7.549, 7.808, 20.484], [7.147, 5.695, 15.963], [10.31, 6.311, 17.164], [1.359, 2.684, 13.023], [6.225, 0.38, 16.339], [6.669, 6.622, 13.073], [2.361, 3.826, 12.189], [4.941, 9.359, 19.176], [8.243, 2.819, 12.319], [9.882, 7.81, 16.195], [6.068, 5.778, 14.572], [1.114, 7.67, 18.858], [9.347, 4.183, 19.014], [6.854, 6.058, 20.579], [6.552, 4.15, 19.022], [3.526, 8.883, 18.552], [2.484, 1.544, 13.471], [9.649, 3.16, 15.605], [7.453, 10.33, 15.121], [6.288, 1.756, 17.341], [8.967, 1.853, 15.08], [1.625, 9.421, 20.647]]}, "structure_after_r2SCAN": {"cell_angstrom": [10.5, 10.5, 30.0], "elements": "O O Si O O Si O O O O Si Si O Si O O Si Si Si O Si O O O Si Si O O O O Si Si O O O O Si O O O O O Si O Si Si O Si O O O O Si O O O O O O O O Si O Si Si Si O O Si O O O O O Hf O O O O O O Hf Hf Hf Hf O Hf Hf O O O O O O O Hf O Hf O O O O O O Hf O Hf Hf O O Hf O Hf O O O O O Hf Hf Hf O O Hf O O O Hf O O O Hf Hf O O Hf O O O O Hf Hf O O O O O O O Ti V O V V Ti O V O V O O O O O O O V O O O O", "tags": "100111001101111001110010100101000110100000010100001100010110011111110101211221212111122111112222212112211222112221221111111122221112212212112222111111111111111111111111111", "positions_angstrom": [[1.426, 7.222, 15.611], [4.109, 6.675, 7.552], [1.584, 4.051, 8.076], [9.028, 9.525, 12.618], [5.851, 6.591, 11.403], [2.965, 3.678, 10.617], [2.352, 7.379, 5.799], [8.678, 5.124, 7.693], [6.463, 4.153, 11.241], [8.924, 3.252, 9.78], [1.629, 8.667, 6.52], [9.904, 5.828, 12.536], [1.114, 9.016, 12.722], [1.599, 9.043, 9.678], [6.264, 10.266, 12.43], [1.655, 8.47, 8.146], [7.398, 9.168, 8.608], [2.559, 8.351, 12.331], [8.319, 8.968, 13.996], [3.574, 2.227, 10.208], [3.836, 0.393, 6.377], [2.869, 3.189, 7.608], [2.703, 6.937, 13.15], [0.127, 3.354, 7.911], [1.885, 6.231, 14.344], [7.943, 5.652, 6.329], [7.91, 9.407, 5.508], [10.593, 9.232, 10.302], [6.96, 10.434, 7.688], [2.452, 8.088, 10.704], [5.672, 6.67, 7.972], [6.789, 10.482, 6.068], [5.194, 10.15, 5.827], [2.244, 0.029, 9.758], [3.735, 9.31, 12.783], [5.534, 3.272, 6.734], [10.264, 8.791, 11.846], [0.074, 8.82, 6.032], [6.182, 8.06, 8.668], [6.534, 6.389, 6.641], [7.602, 4.289, 5.456], [2.514, 9.981, 6.125], [3.943, 3.288, 6.378], [4.849, 10.401, 10.282], [9.007, 8.393, 6.234], [6.373, 0.063, 10.864], [3.984, 0.674, 7.983], [2.973, 6.073, 6.546], [8.116, 2.613, 7.359], [3.692, 1.853, 5.623], [0.207, 2.04, 11.636], [1.751, 4.147, 9.679], [9.042, 3.619, 8.207], [3.614, 4.779, 5.724], [7.008, 1.477, 5.423], [4.025, 4.857, 10.606], [8.846, 6.849, 5.682], [0.437, 5.744, 13.778], [10.174, 4.55, 11.608], [8.65, 8.45, 7.833], [5.913, 5.393, 8.94], [3.675, 0.735, 9.551], [6.719, 1.621, 10.602], [9.485, 3.127, 11.295], [6.695, 2.671, 11.844], [5.567, 5.269, 10.524], [10.018, 7.19, 11.698], [8.281, 6.41, 16.011], [7.038, 2.917, 6.193], [7.519, 9.67, 10.124], [1.665, 5.462, 7.297], [5.542, 2.27, 12.893], [0.69, 5.224, 24.399], [10.498, 1.991, 16.822], [2.825, 3.603, 20.196], [8.33, 6.966, 22.39], [5.609, -0.03, 22.586], [2.666, 5.124, 15.218], [8.374, 1.714, 24.345], [6.034, 7.081, 19.018], [0.684, 1.724, 24.404], [5.493, 1.811, 19.07], [2.853, 6.922, 20.173], [10.505, 5.276, 19.177], [2.144, 5.581, 17.12], [0.682, 8.727, 24.406], [7.082, 3.465, 23.972], [5.506, 5.072, 18.978], [4.36, 8.578, 20.691], [1.433, -0.074, 18.705], [6.228, 5.035, 16.997], [6.964, 1.51, 20.388], [8.33, 3.463, 22.387], [8.374, 8.711, 24.351], [5.609, 3.47, 22.582], [1.832, 6.976, 23.977], [0.359, -0.028, 22.588], [2.862, 0.053, 20.214], [3.08, 6.981, 22.39], [1.722, 1.89, 20.145], [10.041, 8.36, 17.134], [8.33, -0.038, 22.392], [5.609, 6.973, 22.584], [9.11, 6.937, 19.175], [4.644, 0.473, 13.347], [0.357, 6.975, 22.59], [4.494, 1.721, 22.871], [7.08, 6.966, 23.975], [4.221, 3.341, 18.734], [5.032, 0.126, 15.24], [1.83, -0.025, 23.98], [8.379, 5.21, 24.345], [9.745, 1.72, 22.874], [4.183, 1.771, 20.747], [5.933, 1.718, 24.399], [3.125, 8.726, 24.35], [9.403, -0.0, 18.729], [6.056, 9.064, 17.321], [8.154, 3.446, 20.316], [0.253, 8.787, 19.121], [10.629, 1.646, 18.849], [1.6, 4.059, 18.351], [3.645, 5.85, 18.36], [8.226, -0.06, 20.362], [3.08, 3.473, 22.386], [3.13, 5.225, 24.34], [3.128, 1.728, 24.348], [9.747, 5.219, 22.873], [0.707, 3.006, 14.278], [8.382, 3.693, 15.584], [4.261, 5.23, 20.717], [9.743, 8.722, 22.877], [7.079, -0.035, 23.977], [9.602, 8.881, 20.781], [5.936, 5.219, 24.396], [4.497, 5.222, 22.868], [9.499, 5.0, 20.844], [0.359, 3.47, 22.588], [1.643, 5.288, 20.555], [4.524, -0.003, 18.975], [1.835, 3.473, 23.975], [4.493, 8.722, 22.875], [5.932, 8.718, 24.403], [3.08, -0.021, 22.393], [8.384, 5.69, 13.033], [7.0, 8.895, 20.171], [9.524, 8.033, 14.58], [7.051, 8.016, 13.636], [9.521, 1.716, 20.702], [7.735, 7.093, 20.316], [7.291, 5.08, 15.738], [10.494, 5.632, 16.946], [1.443, 2.388, 12.871], [6.387, -0.184, 16.274], [6.732, 6.388, 13.018], [2.381, 3.645, 12.151], [5.121, 8.631, 19.003], [8.27, 2.758, 12.306], [10.072, 7.165, 16.046], [6.162, 5.343, 14.399], [1.311, 6.965, 18.678], [9.529, 3.474, 18.833], [7.03, 5.356, 20.424], [6.725, 3.444, 18.898], [3.713, 8.186, 18.343], [2.594, 1.23, 13.189], [9.786, 2.549, 15.391], [7.739, 9.925, 15.188], [6.527, 1.144, 17.298], [9.261, 1.283, 14.623], [1.822, 8.711, 20.474]]}, "run_times": ["melt and quench of 2 cells with the learned potential PET-MAD, 64 runs (171 atoms): 2,806 to 5,474 s each on 4 vCPUs (AMD EPYC, Intel Xeon).", "r²SCAN relaxation, 127 runs (171 atoms): 115 to 875 s each on 16 vCPUs (AMD EPYC, Intel Xeon).", "HSE06 single point, 4 runs (171 atoms): 516 to 1,240 s each on 16 vCPUs (AMD EPYC, Intel Xeon)."]}